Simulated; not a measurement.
{"formula": "LaAuAl4Ge2", "space_group": "R-3m", "property": "Mössbauer parameters", "of": {"nucleus": "197Au"}, "method": {"name": "r²SCAN", "program": "dft", "known_error": "Those of linear gold(I) were 11 to 38% too small, and those of square-planar gold(III) up to 1.9 mm/s off, most of all where the measured one is near zero."}, "notes": ["Spin–orbit coupling is left out, which can move the gradients at and beside Au. In our tests it moved some heavy elements' by next to nothing, and Bi's in Bi₂Se₃ by over half.", "The line was fitted to shifts from −1.47 to +2.45 mm/s, so one outside that range may be further off."], "structure": {"cell": {"a": 4.245, "c": 32.007}, "sites": [["La", "3a", 0, 0, 0], ["Au", "3b", 0, 0, 0.5], ["Al", "6c", 0, 0, 0.1912], ["Al", "6c", 0, 0, 0.4193], ["Ge", "6c", 0, 0, 0.2735]], "relaxed_in": "r²SCAN", "starting_structure": "a calculated one, made by putting other elements into a structure from the Materials Project or the Crystallography Open Database and relaxing it with the learned potential PET-OMat"}, "values": {"sites": {"Au": {"isomer_shift_mm_per_s": null, "quadrupole_splitting_mm_per_s": 0.62, "Vzz_1e21_V_per_m2": 5.86, "asymmetry": 0, "Vzz_axis": "along c (towards a neighbouring Al)"}}}, "ground_state": {"method": "r²SCAN", "program": "dft", "energy_above_hull_meV_per_atom": 0, "magnetic_order": "none"}, "notes_on_the_results": {"notes": ["The parameters are for atoms at rest. Velocities are for the γ ray of 77.3 keV. The splitting has the sign of eQVzz, for the ground level's tabulated quadrupole moment Q of +547 mb (Stone, IAEA, INDC(NDS)-0833, 2021).", "At Au the isomer shift comes out as +5.52 mm/s.", "At Au, a coarser mesh of k-points changes the quadrupole splitting by 0.04 mm/s.", "By Löwdin's projections in the DFT code, Au's d orbitals hold 9.47 electrons, and dxy + dx²−y² − (dxz + dyz)/2 − dz² is +0.01, with z along the axis of Vzz. These counts move charge from anions to cations, so they compare only between sites with like neighbours, and to about 0.03 electron. A positive imbalance makes Vzz more positive, but uneven p orbitals, which aren't counted, often outweigh it.", "The isomer shift is against a source in Pt, from the density at the nucleus by a straight line that is fitted to the measured shifts of 12 sites. It misses those by nearly a fifth of their range, so the shift isn't given as a value."]}, "run_times": {"this_property": ["r²SCAN single point with electric field gradients (8 atoms, 2,700 k-points): 55 s on 4 vCPUs (Intel Xeon).", "r²SCAN single point with electric field gradients on a coarser k-mesh as a check (8 atoms, 1,250 k-points): 84 s on 4 vCPUs (Intel Xeon).", "r²SCAN single point (8 atoms, 675 k-points): 16 s on 4 vCPUs (AMD EPYC).", "Together these used 10 vCPU-minutes."]}}